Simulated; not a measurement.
{"formula": "C10H16F6N10O2Si", "space_group": "P-1", "property": "effective masses", "method": {"name": "r²SCAN+rVV10 without spin–orbit coupling or phonons, as the bare bands' conductivity masses, averaged over each edge's carriers at 300 K", "program": "The DFT code and BoltzTraP2 26.3.1"}, "notes": ["A carrier's mass is the harmonic mean over directions.", "The distance to the next band is the least at one k-point, among the states within 0.1 eV of the edge.", "Values are capped at 50 mₑ. A heavier mass is only rough, and the interpolation's noise can make it far too light.", "Coordinates of k are in the reciprocal axes of the conventional cell.", "The remaining notes are on the crystal's structure and ground state.", "In a crystal of molecules, the gap in r²SCAN+rVV10 was typically 35 to 45% narrower than by G₀W₀ in our tests."], "values": {"electron_mass_mₑ": 7.1, "electron_masses_by_direction_mₑ": {"at 15° from b": 4.1, "at 16° from the normal to the bc plane": 6.1, "normal to the ab plane": "over 50"}, "electron_density_of_states_mass_mₑ": 8.7, "effective_density_of_conduction_states_at_300_K_per_cm3": 6.4e+20, "conduction_bottom_at": "near k = (0.28, 0.07, −0.06)", "distance_to_the_next_conduction_band_eV": 0.05, "hole_mass_mₑ": 6.7, "hole_masses_by_direction_mₑ": {"at 2° from the normal to the bc plane": 2.9, "along b": 9.8, "normal to the ab plane": "over 50"}, "hole_density_of_states_mass_mₑ": 7.5, "effective_density_of_valence_states_at_300_K_per_cm3": 5.1e+20, "valence_top_at": "zone-boundary point k = (0, 0, 0.5)", "distance_to_the_next_valence_band_eV": 0.0}, "structure": {"cell": {"a": 5.604, "b": 7.587, "c": 9.96, "alpha": 81.25, "beta": 85.33, "gamma": 73.05}, "sites": [["Si", "1a", 0, 0, 0], ["C", "2i", 0.1831, 0.6906, 0.7436], ["C", "2i", 0.3221, 0.7978, 0.5425], ["C", "2i", 0.3911, 0.45, 0.3223], ["C", "2i", 0.4404, 0.1647, 0.6382], ["C", "2i", 0.4393, 0.3253, 0.4433], ["O", "2i", 0.3669, 0.342, 0.9969], ["N", "2i", 0.128, 0.8099, 0.6334], ["N", "2i", 0.178, 0.5754, 0.2927], ["N", "2i", 0.2925, 0.3004, 0.5578], ["N", "2i", 0.3264, 0.8996, 0.4183], ["N", "2i", 0.4083, 0.5666, 0.7675], ["H", "2i", 0.0293, 0.5958, 0.3619], ["H", "2i", 0.0426, 0.6883, 0.8243], ["H", "2i", 0.1552, 0.6568, 0.2006], ["H", "2i", 0.176, 1.0038, 0.3772], ["H", "2i", 0.2292, 0.2935, 0.9832], ["H", "2i", 0.3881, 0.1068, 0.7386], ["H", "2i", 0.4206, 0.4754, 0.8599], ["H", "2i", 0.5018, 0.2321, 0.0276], ["F", "2i", 0.0378, 0.7654, 0.0401], ["F", "2i", 0.1708, 0.9931, 0.1323], ["F", "2i", 0.2639, 0.9548, 0.8995]], "relaxed_in": "r²SCAN+rVV10", "starting_structure": "a measured one from the Crystallography Open Database"}, "ground_state": {"method": "r²SCAN+rVV10", "program": "dft", "energy_above_hull_meV_per_atom": 103, "magnetic_order": "none"}, "notes_on_the_results": {"notes": ["Electrons, whose edge lies at a point near k = (0.28, 0.07, −0.06): 4.06 mₑ at 15° from b, 6.08 at 16° from the normal to the bc plane and 87 normal to the ab plane, with a harmonic mean of 7.10. Their density-of-states mass, with all bands and valleys, is 8.66 mₑ. At the edge's own wavevector, the next band lies 0.19 eV higher. Among the states within 0.1 eV of the edge, that vertical distance falls to about 0.05 eV.", "Holes, whose edge lies at the zone-boundary point k = (0, 0, 0.5): 2.91 mₑ at 2° from the normal to the bc plane, 9.80 along b and 360 normal to the ab plane, with a harmonic mean of 6.68. Their density-of-states mass, with all bands and valleys, is 7.48 mₑ. At the edge's own wavevector, the next band lies 0.26 eV lower. Among the states within 0.1 eV of the edge, that vertical distance falls to zero.", "The remaining notes are on the crystal's structure and ground state.", "Its volume ends 6% smaller than in the measured structure from which it began. The calculation leaves out thermal and zero-point expansion."], "on_the_method": {"known_error": "We have no test on crystals of molecules or on bands as narrow as its electrons' and holes', whose masses depend strongly on the functional, and whose real carriers often hop as small polarons."}}, "run_times": {"this_property": ["r²SCAN+rVV10 single point with band energies, 5 runs (45 atoms, 24 k-points): from 6 s (bands at 1 k-point) to 67 s (bands at 320 k-points) on 16 vCPUs, summing to 2.5 min.", "BoltzTraP2, band interpolation and Boltzmann transport (45 atoms, 6 bands, 351 irreducible k-points): 5 s on 4 vCPUs (AMD EPYC).", "Together these used 41 vCPU-minutes."]}}